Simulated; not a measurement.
{"formula": "SrIn", "space_group": "Fdd2", "property": "Seebeck coefficient against doping and temperature", "of": {"carriers": "holes"}, "method": {"name": "Boltzmann equation at a constant relaxation time, on r²SCAN's bands with spin–orbit coupling", "program": "The DFT code and BoltzTraP2 26.3.1", "known_error": "In our tests on six undoped semimetals at 300 K, it had the wrong sign in four, and missed the measured coefficients by 9 to 177 μV/K. Our only test on a doped crystal whose bands overlap by over 0.1 eV in r²SCAN was Cu₃SbSe₄, which is really a semiconductor, and there it missed measured coefficients by up to 340 μV/K."}, "notes": ["BoltzTraP2 interpolated the bands from 619 k-points that symmetry leaves distinct, and misses further points near the edges by about 3 meV.", "Each mass is that of one parabolic band with as many holes and the same conductivity or Seebeck coefficient. Those are of the holes alone, and count the undoped crystal's own among them.", "The values without an axis are for grains of all orientations side by side.", "While one sign of carrier conducts, the coefficient depends on how the relaxation time changes with energy, and not on its length. The second set of values has scattering in proportion to the density of states, which in doped crystals missed measurements by more, nearly always falling short, and sometimes had the wrong sign. Among undoped semimetals it had the measured sign in CoSi, NbP, NbAs and TaAs, but on r²SCAN's bands not in Fe₂VAl.", "Doping only moves the Fermi level in the static crystal's bands, which is crude at 10²¹ per cm³. Phonon drag and polarons are left out, and whether the crystal can be so doped or so heated isn't calculated."], "caution": "Some of these results are doubtful; see the notes after them.", "values": {"net_doping_per_cm3": [1e+18, 1e+19, 1e+20, 1e+21], "seebeck_coefficient_microvolt_per_K": {"300 K": [-39, -38, -29, 49], "600 K": [-65, -64, -50, 59], "900 K": [-70, -70, -61, 35]}, "seebeck_coefficient_with_scattering_by_density_of_states_microvolt_per_K": {"300 K": [-30, -30, -23, 9], "600 K": [-52, -51, -47, -1], "900 K": [-59, -59, -57, -23]}, "seebeck_coefficient_by_axis_microvolt_per_K": {"a": {"300 K": [-34, -34, -28, 38], "600 K": [-52, -51, -41, 43], "900 K": [-56, -56, -49, 23]}, "b": {"300 K": [-76, -75, -68, 34], "600 K": [-120, -120, -117, -7], "900 K": [-129, -129, -129, -71]}, "c": {"300 K": [14, 15, 24, 68], "600 K": [-7, -4, 21, 102], "900 K": [-19, -17, 1, 99]}}, "conductivity_over_relaxation_time_1e18_per_ohm_m_s": {"300 K": [18, 17, 16, 25], "600 K": [23, 23, 22, 26], "900 K": [31, 31, 29, 29]}, "conductivity_over_relaxation_time_by_axis_1e18_per_ohm_m_s": {"a": {"300 K": [27, 27, 25, 36], "600 K": [33, 33, 32, 36], "900 K": [41, 41, 40, 39]}, "b": {"300 K": [16, 16, 13, 10], "600 K": [22, 22, 19, 11], "900 K": [29, 29, 27, 15]}, "c": {"300 K": [9.2, 9.2, 9.7, 30], "600 K": [14, 14, 14, 30], "900 K": [22, 22, 22, 33]}}, "undoped_seebeck_coefficient_microvolt_per_K": {"300 K": -39, "600 K": -65, "900 K": -70}, "undoped_seebeck_coefficient_with_scattering_by_density_of_states_microvolt_per_K": {"300 K": -30, "600 K": -52, "900 K": -59}, "undoped_seebeck_coefficient_by_axis_microvolt_per_K": {"a": {"300 K": -35, "600 K": -52, "900 K": -56}, "b": {"300 K": -76, "600 K": -120, "900 K": -129}, "c": {"300 K": 14, "600 K": -7, "900 K": -19}}, "undoped_conductivity_over_relaxation_time_1e18_per_ohm_m_s": {"300 K": 18, "600 K": 23, "900 K": 31}, "undoped_conductivity_over_relaxation_time_by_axis_1e18_per_ohm_m_s": {"a": {"300 K": 27, "600 K": 33, "900 K": 41}, "b": {"300 K": 16, "600 K": 22, "900 K": 29}, "c": {"300 K": 9.2, "600 K": 14, "900 K": 22}}, "undoped_carriers_of_each_sign_per_cm3": {"300 K": 1.5e+20, "600 K": 2.4e+20, "900 K": 3.7e+20}, "fermi_level_below_the_valence_band_top_eV": {"300 K": [0.1, 0.1, 0.12, 0.27], "600 K": [0.1, 0.1, 0.12, 0.25], "900 K": [0.1, 0.1, 0.11, 0.23]}, "conductivity_mass_in_electron_masses": {"300 K": [0.63, 0.63, 0.67, 1.1], "600 K": [0.83, 0.83, 0.86, 1.2], "900 K": [1.0, 1.0, 1.1, 1.3]}, "seebeck_mass_in_electron_masses": {"300 K": [0.88, 0.88, 0.86, 1.7], "600 K": [1.1, 1.1, 1.1, 1.5], "900 K": [1.2, 1.2, 1.3, 1.4]}, "highest_power_factor_over_relaxation_time_1e10_W_per_m_K2_s": {"300 K": 6.1, "600 K": 8.9, "900 K": 3.6}, "doping_at_that_power_factor_per_cm3": {"300 K": 1e+21, "600 K": 1e+21, "900 K": 1e+21}, "seebeck_coefficient_at_that_power_factor_microvolt_per_K": {"300 K": 49, "600 K": 59, "900 K": 35}, "overlap_of_these_bands_eV": 0.16}, "structure": {"cell": {"a": 10.094, "b": 25.946, "c": 8.406}, "sites": [["Sr", "16b", 0.1016, 0.07, 0], ["Sr", "16b", 0.1043, 0.3267, 0.7646], ["In", "16b", 0.1196, 0.2129, 0.962], ["In", "16b", 0.1245, 0.4647, 0.8012]], "relaxed_in": "r²SCAN", "starting_structure": "a calculated one from the Materials Project"}, "ground_state": {"method": "r²SCAN", "program": "dft", "energy_above_hull_meV_per_atom": 0, "magnetic_order": "none"}, "notes_on_the_results": {"notes": ["The undoped crystal's own electrons and holes change the coefficient by 10 μV/K or more up to 10²⁰ per cm³ at 300 K, up to 10²¹ at 600 K and up to 10²¹ at 900 K, and the second set's often at heavier doping and lower temperature too. Those values, of which some even have their sign reversed, hang on the overlap, and on giving electrons and holes the same relaxation time. r²SCAN can close a real gap. HSE06 gives these bands no gap.", "The bands have an overlap of 0.16 eV, against an overlap of 0.14 eV without spin–orbit coupling. A narrow gap or an overlap can change much with the method, and these results with it.", "Within 0.3 eV of their top, the valence bands have maxima at a point near k = (0, 0, 0.8) (2 valleys) and at a point near k = (0, 0, 0.67) (2 valleys, 0.21 eV lower). Here k is in the reciprocal axes of the conventional cell. Valleys with a barrier of under 15 meV between them count as one.", "If the real crystal has a gap, even HSE06 may leave it too narrow or closed, since the structure was relaxed without one, which can move the bonds that set it.", "The undoped values hang on the overlap, and the coefficient above all on the assumption that electrons and holes have the same relaxation time.", "The highest power factor is sought among the dopings of 10¹⁷ to 10²¹ per cm³ that give the coefficient the carriers' own sign, and leave the Fermi level within 0.5 eV of the overlap. At 300, 600 and 900 K it is still rising at one of those limits. At 300, 600 and 900 K its coefficient is under 100 μV/K in size, so the carriers' own conduction of heat would leave a poor thermoelectric.", "The remaining notes are on the crystal's structure and ground state.", "The ground state's bands, in r²SCAN, touch or overlap only slightly, and that functional can close a real gap."]}, "run_times": {"this_property": ["r²SCAN+SOC single point with band energies, 6 runs (16 atoms, 96 k-points): from 8.4 min (bands at 21 k-points) to 30 min (bands at 128 k-points) on 16 vCPUs, summing to 2.2 h.", "BoltzTraP2, band interpolation and Boltzmann transport (16 atoms, 36 bands, 619 irreducible k-points): 13 s on 4 vCPUs (Intel Xeon).", "BoltzTraP2, band interpolation and search for valleys (16 atoms, 36 bands, 619 irreducible k-points): 9 s on 4 vCPUs (Intel Xeon).", "Together these used 35 vCPU-hours."]}}